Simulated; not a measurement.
{"property": "core-level binding energies and their shifts (XPS)", "surface": "bare wurtzite ZnO(10-10)", "species": "What this step leaves on the surface.", "step": "Dissociative adsorption, on bare wurtzite ZnO(10-10): MoO₂Cl₂ dissociates at its bond to Cl", "equation": "MoO₂Cl₂ → MoO₂Cl* + Cl*", "notation": "A star marks what is bound to the surface.", "molecules": ["MoO₂Cl₂, dichlorodioxomolybdenum"], "structure_from": "r²SCAN+rVV10 in our DFT code relaxed it, after a search with a learned potential. In that functional the step's energy is -3.12 eV, where a negative one is downhill. That doesn't show that the step occurs, and the product may have lower forms.", "series": ["Core levels after a step on several surfaces: MoO₂Cl₂ dissociates at its bond to Cl, changing the surface", "Core levels after a step on bare wurtzite ZnO(10-10): MoO₂Cl₂ loses one Cl after another, the first as it arrives from the gas, changing the number of ligands already lost"], "slab": "The slab was cut from the bulk crystal, with 4 bilayers, of which the lowest 2 are held. Its back is bare and relaxed. Here its cell has 64 Zn, 66 O, Mo and 2 Cl in all, on 1.34 nm², which makes 0.75 of the added species per nm².", "definition": "A binding energy is the energy that takes one electron out of that atom's core shell, with the other electrons relaxed and the nuclei held, as in the main line of an X-ray photoelectron spectrum (XPS). It counts from the clean face's vacuum level, with the substrate's own lines held where they are on the clean face, as spectra are aligned in practice. A measured spectrum counts from the sample's Fermi level, and so lies several eV lower, so it's the distances between the lines here, the substrate's included, that compare with one. A shift is this line less the other, so that a positive one is a higher binding energy. Its initial-state part is the change in the depth of the shell's Kohn–Sham level without a hole, and its final-state part is the rest, which is negative where the hole is better screened. Satellites, multiplets and vibrations are left out.", "method": "Plane-wave PAW DFT in VASP 6.6.1, in r²SCAN, HSE06 and PBEsol, all on that one structure, with a cutoff of 450 eV, real-space projectors, Gaussian smearing of 0.05 eV, the Γ point, and the Coulomb kernel cut off across the vacuum. The PAW files are Zn, O, Mo_sv and Cl_GW. Each energy is the difference of two self-consistent total energies, with and without the hole (ΔSCF). The hole is spherical and has no spin, and the rest of the core is frozen. The runs have no spin. The electron leaves the slab. Our own classical correction turns the thin slab, with a hole in every cell, into a thick solid with one hole. It treats the hole as a charge in a layered dielectric (after Komsa and Pasquarello, Phys. Rev. Lett. 110, 095505, 2013), whose permittivity is the slab's own answer to a field in r²SCAN. With a hole the bands' fillings are held, with few or no empty bands, so VASP's warnings of too few bands and of their order are expected. The energy is minimised until a step gains under 3 meV, or for at most 16 steps (twice, if those still gain over 30), in PBEsol from the ground state's orbitals, and then in each other functional from the last one's. That aims at the state which grows out of the ground state, though where the hole pulls an empty level down, electrons can drift into it. Charges are Bader's, from critic2, and count the hole's own. They're only a rough guide to a shift, since a hole makes its atom's basin swell, and the border between two atoms of one element moves easily. So a species' gain of Bader electrons overstates what the hole draws from the slab, most of all where its atom is bonded to the surface. A bond here is a distance within about 0.4 Å of the sum of two covalent radii.", "scale": "", "known_errors": "Our lab check was on OH, water and small molecules on oxides, half of them on TiO₂. r²SCAN missed 14 measured shifts between two lines of one element in one sample by 0.30 eV on average, or 11% of their mean size (HSE06 by 0.31 eV and PBEsol by 0.29 eV), and by 1.1 at most, and had the right sign in 14 of the 14 of 0.2 eV or more. It missed 4 distances between lines of unlike elements by 0.34 eV on average, or 0.16% (HSE06 by 0.26 eV and PBEsol by 0.53 eV), and by 0.5 at most. That met our own marks. It had no case like this one, with such a species on this sort of substrate, so these values' errors may be larger. A transition metal's own line in a compound is less sure: r²SCAN missed 6 measured shifts of Ti, Cr, Fe and Co between gases by 0.45 eV on average, or 18% (HSE06 by 0.30 eV). The scale of Mo and Zn is set in a metallic crystal, and carries over to other materials less well. On such scales r²SCAN's binding energies of gases were off from measurements by -0.1 to +0.1 eV for Sn, -1.2 to -0.3 eV for Ti, -1.1 to -0.3 eV for Cr, +0.3 to +0.4 eV for Fe and +0.2 to +0.9 eV for Co (at most 0.3%), and no other element was tested. A distance between such a line and another element's has that error too, and shifts between like compounds should be surer. On the molecules by which we chose the PAW files, r²SCAN's shifts differed on average from those of all-electron PySCF, whose whole core relaxes, by 0.17 eV for Mo (3%; 4 molecules; 0.04 eV in the final-state part alone), 0.09 eV for Cl (3%; 7 molecules; 0.03 eV in the final-state part alone), 0.03 eV for O (2%; 8 molecules; 0.05 eV in the final-state part alone) and 0.14 eV for Zn (6%; 3 molecules; 0.29 eV in the final-state part alone). In tests on a few insulators and semiconductors, a line moved by 0.03 eV on average and 0.16 at most with the holes twice as far apart, at the same coverage (21 holes, in PBEsol); by 0.03 eV on average and 0.10 at most with a thicker slab (9 holes, in PBEsol); by 0.01 eV on average and 0.08 at most with a finer k-mesh (15 holes, in PBEsol); by 0.03 eV on average and 0.13 at most with a cutoff of 600 eV and exact projectors (9 holes, in r²SCAN). Between our thin slabs of one compound, the distance of the substrate's own lines from each other varies by up to about 0.4 eV (0.7 in SrTiO₃). No shift of a surface species from a free molecule was checked against measurements, and such a one also has the error of the face's vacuum level. The lines are for this coverage, and include the field of the species in the other cells. In three PBEsol tests outside metals, a quarter of the coverage moved a line by 0.14 to 0.37 eV, or 14 to 27% of the species' change to the vacuum level. A line also depends on its structure: bonds 0.02 Å shorter moved one molecule's Hf 4f by 0.22 eV.", "substrate": {"about": "Its own lines are of a hole on one atom near the clean slab's middle, which is only 5 Å under its outermost atoms, moved by their initial-state shifts to the mean of that element's atoms there.", "binding_energy_eV": {"Zn 2p3/2": {"r²SCAN": 1026.1, "HSE06": 1026.16, "PBEsol": 1026.03}, "O 1s": {"r²SCAN": 535.47, "HSE06": 535.37, "PBEsol": 535.62}}, "electronic_permittivity_in_the_slab's_middle_in_r²SCAN": 4.6, "change_of_the_vacuum_level_from_the_clean_face's_in_r²SCAN_eV": 0.49}, "lines": [{"line": "Mo 3d5/2", "atom": "Mo1", "which_is": "Mo in ClMoO2, bonded to 2 O and Cl, and to 2 O of the surface", "atoms_like_it_with_itself": 1, "bond_lengths_ang": {"O": [1.66, 1.75], "Cl": [2.46], "surface O": [1.96, 2.1]}, "height_over_the_clean_face's_outermost_heavy_atom_ang": 1.4, "rerun": "So r²SCAN and HSE06 were run again from r²SCAN's own ground state, which stops sooner, with less of that transfer, and those are the values here. Where a transfer is real, the first value may be the better one. PBEsol's correction for the images takes the new dipole too. At first r²SCAN gave 237.36 eV.", "doubt": "Its energy was slow to settle, probably as electrons drifted into a level that the hole pulls down. So every functional's value may include some or all of that transfer, and a measured line may be split, or lie higher. The functionals differ by over 1 eV, which is far more than usual.", "binding_energy_eV": {"r²SCAN": 237.59, "HSE06": 238.52, "PBEsol": 237.05}, "shifts": [{"from": "free MoO2Cl2's Mo bonded to 2 O and 2 Cl", "eV": {"r²SCAN": -2.03, "HSE06": -1.75, "PBEsol": -2.09}, "initial-state_part_in_r²SCAN_eV": 0.04, "final-state_part_in_r²SCAN_eV": -2.07}], "in_r²SCAN": {"bader_charge_without_and_with_the_hole_e": [2.6, 2.26], "species'_gain_of_bader_electrons_with_the_hole": 0.71, "correction_for_the_hole's_images_already_included_eV": 2.47}}, {"line": "Cl 2p3/2", "atom": "Cl2", "which_is": "Cl, bonded to 2 Zn of the surface", "atoms_like_it_with_itself": 1, "bond_lengths_ang": {"surface Zn": [2.33, 2.35]}, "height_over_the_clean_face's_outermost_heavy_atom_ang": 1.7, "binding_energy_eV": {"r²SCAN": 203.8, "HSE06": 203.79, "PBEsol": 203.84}, "shifts": [{"from": "free MoO2Cl2's Cl bonded to Mo", "eV": {"r²SCAN": -2.75, "HSE06": -2.8, "PBEsol": -2.73}, "initial-state_part_in_r²SCAN_eV": -1.4, "final-state_part_in_r²SCAN_eV": -1.35}], "in_r²SCAN": {"bader_charge_without_and_with_the_hole_e": [-0.58, 0.07], "species'_gain_of_bader_electrons_with_the_hole": 0.31, "correction_for_the_hole's_images_already_included_eV": 2.56}}, {"line": "O 1s", "atom": "O3", "which_is": "O in ClMoO2, bonded to Mo, and to Zn of the surface", "atoms_like_it_with_itself": 1, "bond_lengths_ang": {"Mo": [1.75], "surface Zn": [1.99]}, "height_over_the_clean_face's_outermost_heavy_atom_ang": 1.6, "doubt": "Its energy was slow to settle, probably as electrons drifted into a level that the hole pulls down. So every functional's value may include some or all of that transfer, and a measured line may be split, or lie higher. ", "binding_energy_eV": {"r²SCAN": 536.1, "HSE06": 536.24, "PBEsol": 536.16}, "shifts": [{"from": "the substrate's own line", "eV": {"r²SCAN": 0.63, "HSE06": 0.87, "PBEsol": 0.55}, "initial-state_part_in_r²SCAN_eV": 0.92, "final-state_part_in_r²SCAN_eV": -0.29}, {"from": "free MoO2Cl2's O bonded to Mo", "eV": {"r²SCAN": -2.29, "HSE06": -2.2, "PBEsol": -2.3}, "initial-state_part_in_r²SCAN_eV": -0.58, "final-state_part_in_r²SCAN_eV": -1.71}], "in_r²SCAN": {"bader_charge_without_and_with_the_hole_e": [-0.91, -0.63], "species'_gain_of_bader_electrons_with_the_hole": 0.48, "correction_for_the_hole's_images_already_included_eV": 2.51}}, {"line": "Cl 2p3/2", "atom": "Cl4", "which_is": "Cl in ClMoO2, bonded to Mo, and to Zn of the surface", "atoms_like_it_with_itself": 1, "bond_lengths_ang": {"Mo": [2.46], "surface Zn": [2.35]}, "height_over_the_clean_face's_outermost_heavy_atom_ang": 2.0, "binding_energy_eV": {"r²SCAN": 204.31, "HSE06": 204.41, "PBEsol": 204.3}, "shifts": [{"from": "free MoO2Cl2's Cl bonded to Mo", "eV": {"r²SCAN": -2.23, "HSE06": -2.18, "PBEsol": -2.27}, "initial-state_part_in_r²SCAN_eV": -0.81, "final-state_part_in_r²SCAN_eV": -1.42}], "in_r²SCAN": {"bader_charge_without_and_with_the_hole_e": [-0.56, 0.07], "species'_gain_of_bader_electrons_with_the_hole": 0.33, "correction_for_the_hole's_images_already_included_eV": 2.59}}, {"line": "O 1s", "atom": "O5", "which_is": "O in ClMoO2, bonded to Mo", "atoms_like_it_with_itself": 1, "bond_lengths_ang": {"Mo": [1.66]}, "height_over_the_clean_face's_outermost_heavy_atom_ang": 2.8, "doubt": "Its energy was slow to settle, probably as electrons drifted into a level that the hole pulls down. So every functional's value may include some or all of that transfer, and a measured line may be split, or lie higher. ", "binding_energy_eV": {"r²SCAN": 536.46, "HSE06": 536.68, "PBEsol": 536.48}, "shifts": [{"from": "the substrate's own line", "eV": {"r²SCAN": 0.99, "HSE06": 1.31, "PBEsol": 0.87}, "initial-state_part_in_r²SCAN_eV": 1.25, "final-state_part_in_r²SCAN_eV": -0.26}, {"from": "free MoO2Cl2's O bonded to Mo", "eV": {"r²SCAN": -1.94, "HSE06": -1.76, "PBEsol": -1.98}, "initial-state_part_in_r²SCAN_eV": -0.25, "final-state_part_in_r²SCAN_eV": -1.69}], "in_r²SCAN": {"bader_charge_without_and_with_the_hole_e": [-0.72, -0.48], "species'_gain_of_bader_electrons_with_the_hole": 0.5, "correction_for_the_hole's_images_already_included_eV": 2.55}}, {"line": "Zn 2p3/2", "atom": "Zn6", "which_is": "surface Zn bonded to 3 O, and to Cl of the species", "atoms_like_it_with_itself": 1, "bond_lengths_ang": {"O": [1.85, 1.98, 2.01], "species Cl": [2.35]}, "height_over_the_clean_face's_outermost_heavy_atom_ang": -0.1, "binding_energy_eV": {"r²SCAN": 1026.37, "HSE06": 1026.45, "PBEsol": 1026.3}, "shifts": [{"from": "the substrate's own line", "eV": {"r²SCAN": 0.27, "HSE06": 0.28, "PBEsol": 0.27}, "initial-state_part_in_r²SCAN_eV": 0.27, "final-state_part_in_r²SCAN_eV": 0.0}], "in_r²SCAN": {"bader_charge_without_and_with_the_hole_e": [1.24, 1.82], "correction_for_the_hole's_images_already_included_eV": 2.41}}, {"line": "Zn 2p3/2", "atom": "Zn7", "which_is": "surface Zn bonded to 3 O, and to Cl of the species", "atoms_like_it_with_itself": 2, "bond_lengths_ang": {"O": [1.94, 1.96, 2.05], "species Cl": [2.35]}, "height_over_the_clean_face's_outermost_heavy_atom_ang": 0.0, "binding_energy_eV": {"r²SCAN": 1026.97, "HSE06": 1027.07, "PBEsol": 1026.84}, "shifts": [{"from": "the substrate's own line", "eV": {"r²SCAN": 0.87, "HSE06": 0.91, "PBEsol": 0.82}, "initial-state_part_in_r²SCAN_eV": 0.77, "final-state_part_in_r²SCAN_eV": 0.1}], "in_r²SCAN": {"bader_charge_without_and_with_the_hole_e": [1.26, 1.82], "range_of_the_like_atoms'_initial-state_shifts_from_this_one_eV": [0.0, 0.06], "correction_for_the_hole's_images_already_included_eV": 2.42}}, {"line": "O 1s", "atom": "O8", "which_is": "surface O bonded to 3 Zn, and to Mo of the species", "atoms_like_it_with_itself": 1, "bond_lengths_ang": {"Zn": [2.0, 2.05, 2.1], "species Mo": [2.1]}, "height_over_the_clean_face's_outermost_heavy_atom_ang": 0.1, "binding_energy_eV": {"r²SCAN": 535.82, "HSE06": 535.83, "PBEsol": 535.93}, "shifts": [{"from": "the substrate's own line", "eV": {"r²SCAN": 0.35, "HSE06": 0.46, "PBEsol": 0.32}, "initial-state_part_in_r²SCAN_eV": 0.48, "final-state_part_in_r²SCAN_eV": -0.13}], "in_r²SCAN": {"bader_charge_without_and_with_the_hole_e": [-1.24, -0.81], "correction_for_the_hole's_images_already_included_eV": 2.44}}, {"line": "O 1s", "atom": "O9", "which_is": "surface O bonded to 3 Zn, and to Mo of the species", "atoms_like_it_with_itself": 1, "bond_lengths_ang": {"Zn": [2.08, 2.1, 2.12], "species Mo": [1.96]}, "height_over_the_clean_face's_outermost_heavy_atom_ang": 0.1, "binding_energy_eV": {"r²SCAN": 536.21, "HSE06": 536.2, "PBEsol": 536.29}, "shifts": [{"from": "the substrate's own line", "eV": {"r²SCAN": 0.74, "HSE06": 0.83, "PBEsol": 0.67}, "initial-state_part_in_r²SCAN_eV": 0.85, "final-state_part_in_r²SCAN_eV": -0.11}], "in_r²SCAN": {"bader_charge_without_and_with_the_hole_e": [-1.2, -0.78], "correction_for_the_hole's_images_already_included_eV": 2.46}}, {"line": "Zn 2p3/2", "atom": "Zn10", "which_is": "surface Zn bonded to 3 O, and to O of the species", "atoms_like_it_with_itself": 1, "bond_lengths_ang": {"O": [1.85, 1.99, 2.04], "species O": [1.99]}, "height_over_the_clean_face's_outermost_heavy_atom_ang": -0.1, "binding_energy_eV": {"r²SCAN": 1026.3, "HSE06": 1026.37, "PBEsol": 1026.23}, "shifts": [{"from": "the substrate's own line", "eV": {"r²SCAN": 0.19, "HSE06": 0.2, "PBEsol": 0.2}, "initial-state_part_in_r²SCAN_eV": 0.18, "final-state_part_in_r²SCAN_eV": 0.01}], "in_r²SCAN": {"bader_charge_without_and_with_the_hole_e": [1.29, 1.89], "correction_for_the_hole's_images_already_included_eV": 2.4}}], "agreement_of_the_functionals": {"shifts_whose_sign_they_agree_on": 12, "shifts_whose_sign_they_disagree_on": 0, "their_mean_span": "0.17 eV, or 13% of the shifts' mean size"}, "clean_face's_top_atoms'_binding_energies_in_r²SCAN_eV": ["O bonded to 3 Zn, 0.0 Å deep: 534.74", "Zn bonded to 3 O, 0.3 Å deep: 1026.92", "Zn bonded to 4 O, 0.8 Å deep: 1025.75", "O bonded to 4 Zn, 1.0 Å deep: 535.83"], "structure": {"about": "In Å, with z along the outward normal. The atoms with lines are numbered, and the rest of the species and the slab's nearest atoms follow.", "cell_ang": [[12.903, 0.0, 0.0], [0.0, 10.392, 0.0], [0.0, 0.0, 23.0]], "atoms": ["Mo1 0.00 0.00 0.00", "Cl2 -0.17 -3.54 0.36", "O3 1.03 1.40 0.17", "Cl4 -1.91 1.42 0.62", "O5 0.11 -0.80 1.45", "Zn6 -1.79 2.50 -1.47", "Zn7 -1.63 -2.85 -1.36", "O8 -1.48 -0.81 -1.25", "O9 1.20 -0.88 -1.29", "Zn10 1.38 2.52 -1.44", "O -1.77 4.36 -1.51", "O 1.41 4.37 -1.51", "O -3.29 -3.38 -2.21", "O -0.18 -3.40 -2.56", "O -3.38 1.71 -2.34", "O 2.98 1.71 -2.30", "Zn -0.23 -0.26 -2.71", "O -0.21 1.65 -2.36", "Zn 1.28 -2.95 -1.36", "Zn -3.31 -0.23 -2.11", "Zn 3.01 -0.23 -2.17", "Zn -3.39 5.00 -2.21", "Zn -0.19 5.00 -2.31", "Zn 3.04 4.98 -2.22", "Zn -3.40 2.39 -4.22", "Zn -0.19 2.40 -4.21", "O 2.96 -3.40 -2.23", "Zn -4.99 2.54 -1.75", "Zn 3.03 2.38 -4.20", "Zn 4.62 2.53 -1.74", "Zn -3.36 -2.83 -4.16", "O 3.01 -0.86 -4.08", "Zn -0.18 -2.90 -4.40", "O -3.36 -0.86 -4.06"]}, "run_times": ["the ground state of a slab in VASP, in PBEsol and then r²SCAN and then HSE06, with its answer to a field (133 atoms): 5,232 s on 16 vCPUs (AMD EPYC).", "a core hole of a slab in VASP, in PBEsol and then r²SCAN and then HSE06, 10 runs (133 atoms): 2,488 to 4,402 s each on 16 vCPUs (AMD EPYC, Intel Xeon).", "a core hole of a slab in VASP, in r²SCAN and then HSE06 (133 atoms): 4,756 s on 16 vCPUs (AMD EPYC)."]}